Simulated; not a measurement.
{"formula": "Ca2PtAl", "space_group": "R3m", "property": "optical response and colour of a metal", "method": {"name": "r²SCAN+rVV10", "program": "dft", "known_error": "In our tests on 21 metals, its reflectance near 633 nm missed the measured one by 4 percentage points in the median, but by 19 to 28 in copper, TiN and AuAl₂, and in an earlier test by 38 in VN."}, "notes": ["The spectrum is that of independent particles, without local fields or spin–orbit coupling. The free electrons' damping isn't calculated, but taken as 0.1 eV. The transitions between bands are smeared by 0.1 eV, and their lifetimes, which would smooth peaks and dips, are left out.", "A reflectance is a flat surface's at normal incidence, and the colour is that of its mirror reflection in daylight. They and ε are means over polarisations. The film is free-standing and has that mean ε, and the sunlight is AM1.5G. The sphere is far smaller than the wavelength, and a value for a range is a mean over photon energy. The dip is the lowest clear local minimum from 390 to 750 nm, and its place is only rough.", "Local fields would change ε most for light polarised perpendicular to its layers.", "The lowest plasmon is taken as the first energy at which ε₁ rises through zero with an ε₂ under 2, or under 5 if that zero is sharp. The strongest peak of energy loss can lie far higher. Over 8 eV ε₁ often grazes zero, so the plasmon can be many eV wide, and another zero could have counted. Its energy hasn't been tested against measurement."], "structure": {"cell": {"a": 4.28, "c": 21.902}, "sites": [["Ca", "3a", 0, 0, 0], ["Ca", "3a", 0, 0, 0.1763], ["Pt", "3a", 0, 0, 0.421], ["Al", "3a", 0, 0, 0.7551]], "relaxed_in": "r²SCAN+rVV10", "starting_structure": "a calculated one from the Alexandria database"}, "values": {"unscreened_plasma_energy_of_free_electrons_eV": 4.37, "least_unscreened_plasma_energy_over_polarisations_eV": 4.1, "polarisation_of_plasmon_and_onset": "none, as they are those of the mean ε", "lowest_plasmon_eV": 9.48, "interband_onset_eV": null, "reflectance_percent": {"450 nm": 53, "550 nm": 56, "633 nm": 63, "650 nm": 64}, "permittivity_at_633_nm": {"ε1": -7.2, "ε2": 8.0}, "dip_in_reflectance": {"wavelength_nm": 510, "reflectance_percent": 49}, "interband_ε2": {"0.5 eV": 107, "0.75 eV": 24, "1 eV": 9.7, "1.25 eV": 9.1, "1.5 eV": 7.6, "2 eV": 7.5, "3 eV": 2.7, "5 eV": 4.2}, "plasmonic_quality_−ε1/ε2_at_633_nm": 0.9, "colour_CIELAB": {"L*": 80, "a*": 6, "b*": 4, "C*": 7}, "sunlight_absorbed_by_an_opaque_piece_percent": 32, "daylight_through_a_10_nm_film_percent": 51, "width_of_hyperbolic_range_eV": 0.0, "absorption_of_a_small_sphere_in_water_um2_per_um3": {"400 to 700 nm": 46, "700 to 1350 nm": 9.0}, "mean_interband_ε2_from_800_to_2500_nm": 22}, "ground_state": {"method": "r²SCAN+rVV10", "program": "dft", "energy_above_hull_meV_per_atom": 79, "magnetic_order": "none"}, "notes_on_the_results": {"notes": ["The free electrons' plasma energy is 4.37 eV (4.5 across c and 4.1 along c). The mean ε₁ first rises through zero at 3.51 eV, but with an ε₂ of 3.2 that is too damped to count as a plasmon. With such a loss a zero counts only if its width is under a fifth of its energy, and this one's width is 3.08 eV. The lowest zero that is sharp, or has little loss, is the plasmon at 9.48 eV. By axis, the lowest plasmons are: none under 8 eV (a zero at 4.14 eV is too damped) across c and 2.39 eV along c.", "Up to 8 eV, the mean ε₂ of the transitions between bands has a local peak of 4.2 at 5.0 eV. It is already over 1 at 0.3 eV, the lowest energy that is looked at, so no onset is given. A clear window, in which it stays under 1 just above the plasmon, is looked for only where the plasmon lies under 5 eV.", "At 633 nm, depending on the polarisation, it reflects 66% across c and 57% along c, a contrast of 8 points by the unrounded values.", "Between 0.5 and 5 eV, a small sphere of it in water absorbs with its most prominent peak at 3.09 eV, where its cross-section for each volume is 116 μm² per μm³ and ε is −3.2 + 2.0i for the polarisation that absorbs most. The sphere's plasmon needs ε₁ near −3.5 and a small ε₂.", "From 2.39 eV to 4.14 eV, ε₁ is negative for one polarisation and positive for another, and that is the widest of several such stretches. But to count as hyperbolic it has to be larger in size than ε₂ in both, and no such range is 0.05 eV wide. Within that stretch it comes nearest at 3.00 eV, where ε is −4.0 + 2.3i across c and 2.2 + 3.8i along c."]}, "run_times": {"this_property": ["r²SCAN+rVV10 single point with independent-particle optics (4 atoms, 500 k-points, 70 bands, k·p interpolation between the k-points): 29 s on 4 vCPUs (Intel Xeon)."]}}